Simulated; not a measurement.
{"material": "PtSi on O-terminated diamond(001)", "family": "contacts to diamond", "design": {"semiconductor": "diamond", "face": "(001)", "contact": "PtSi", "termination": "O"}, "name": "PtSi on O-terminated diamond(001)", "semiconductor": "diamond", "semiconductor_face": "(001)", "contact": "PtSi", "contact_structure": "MnP type", "contact_space_group": "Pnma", "spin": "none, so any magnetic order is left out", "terminating_element": "O", "segregated_element": null, "method": "Periodic cells of alternating semiconductor and contact, each with two interfaces and its own orientation of the contact, which takes the strain. The learned potential PET-MAD chose each cell's endings and arrangement. Our DFT code then relaxed all but the semiconductor's middle in r²SCAN (PAW, 480 eV). A barrier joins r²SCAN's Fermi level to the bulk's HSE06 band edges through the electrostatic potential in that middle, with spin–orbit coupling in the valence edge. It and the interface energy are means of the cell's two interfaces. The interface energy is against the bulk semiconductor and the strained contact, whose strain energy is the learned potential's, at the chemical potentials given, which are in the middle of any range that is left free, and against the pure element for any added atoms. That with no reservoir has each cell at the potentials that favour it least, of those that the two crystals allow. A relaxation has settled once its forces are under 0.12 eV/Å and the next step promises under 0.03 eV, or once they are under 0.35 eV/Å and two steps have gained under 0.03 eV.", "check_against_measurements": {"summary": "This method failed its comparison with measurements on such contacts. Against published hole barriers of 38 contacts on bare or terminated diamond, it was 0.62 eV off (root mean square), and 0.31 eV too high on average. The difference between two contacts or terminations was 0.66 eV off, which ties with the 0.67 eV of predicting none. Compounds and interface energies are unchecked. That comparison came before terminated faces were made to keep their order, and a rerun of most of those cases was no better. The calculated gap is 5.30 eV, against a measured 5.47 (as quoted by Baumann and Nemanich, Journal of Applied Physics 83, 2072, 1998). So these values are this method's, and aren't known to be a real contact's.", "properties": {}}, "notes": ["with one cell, the barrier is that of the arrangement found, and another search could give a different one", "the interface energy includes the added atoms' binding, against their own gas or crystal, so it can be negative", "every interface is clean and at 0 K; the search lets the outer 3 to 4 Å of each crystal mix, which for a reactive metal can take up most or all of the contact, as that may be only 11 Å thick", "the search is short and can miss the lowest arrangement, and the barriers have no image lowering or band bending", "the k-mesh is shifted to leave out the zone's centre, so states at a band's very edge aren't sampled; a negative barrier means that the Fermi level lies in the band, and its size is rough", "VASP supplied the band edges' small steps from the k-mesh to the true extrema, and the spin–orbit shift", "each face has one terminating atom for each of its outer atoms, and the search favoured arrangements that keep that layer on it under the contact"], "electron_barrier_eV": 2.96, "hole_barrier_eV": 2.34, "hse06_band_gap_eV": 5.3, "interface_energy_J_per_m2": -1.65, "interface_energy_with_no_reservoir_J_per_m2": -1.65, "values_are": "means over the cells", "cells_without_a_result": 0, "barrier_standard_error_eV": 0.52, "barrier_standard_error_is": "from the 0.52 eV by which such a contact's cells usually scatter", "chemical_potentials_against_the_elements_eV": {"C": 0.0, "Pt": -0.69, "Si": -0.69}, "cells": [{"contact_face": "(010)", "contact_strains_percent": [0.3, -5.3], "area_angstrom2": 31.7, "formula": "C85O10Pt13Si13", "electron_barrier_eV": 2.96, "hole_barrier_eV": 2.34, "interface_energy_J_per_m2": -1.65, "rough_electron_barriers_at_the_semiconductors_upper_and_lower_faces_from_the_field_in_its_middle_eV": [2.45, 3.46], "k_mesh": [6, 6, 1], "largest_force_eV_per_angstrom": 0.291, "relaxation_settled": true, "thickest_mixed_layer_angstrom": 0.0, "contact_atoms": 26, "contact_atoms_over_3.6_angstrom_from_the_semiconductors": 22, "structure_from_the_learned_potential": {"lattice_angstrom": [[2.518, 5.035, 0.0], [-5.035, 2.518, 0.0], [-1.763, -0.098, 31.939]], "species": ["Pt", "Si", "Si", "Pt", "Pt", "Si", "O", "O", "O", "O", "O", "C", "C", "C", "C", "C", "C", "C", "C", "C", "C", "C", "C", "C", "C", "C", "C", "C", "C", "C", "C", "C", "C", "C", "C", "C", "C", "C", "C", "C", "C", "C", "C", "C", "C", "C", "C", "C", "C", "C", "C", "C", "C", "C", "C", "C", "C", "C", "C", "C", "C", "C", "C", "C", "C", "C", "C", "C", "C", "C", "C", "C", "C", "C", "C", "C", "C", "C", "C", "C", "C", "C", "C", "C", "C", "C", "C", "C", "C", "C", "C", "C", "C", "C", "C", "C", "O", "O", "O", "O", "O", "Si", "Si", "Pt", "Pt", "Si", "Si", "Pt", "Pt", "Si", "Pt", "Pt", "Si", "Pt", "Si", "Si", "Pt", "Si", "Pt", "Pt", "Si"], "cartesian_positions_angstrom": [[-0.383, 1.354, -11.806], [-0.898, 3.684, -11.485], [-3.789, 2.121, -11.71], [1.472, 3.642, -11.42], [-2.281, 2.538, -10.108], [1.692, 3.454, -9.106], [-2.057, 5.101, -8.494], [0.643, 2.521, -8.245], [1.74, 4.901, -8.212], [-3.639, 2.523, -7.863], [-1.448, 2.467, -7.858], [-0.158, 2.528, -7.194], [-4.92, 2.501, -7.179], [-1.95, 5.047, -7.078], [-2.54, 2.512, -7.027], [-0.429, 5.037, -6.865], [-0.019, 1.262, -6.29], [-2.429, 6.301, -6.262], [-0.034, 3.781, -6.246], [-2.468, 3.788, -6.219], [-0.029, 6.27, -6.175], [1.274, 3.764, -5.407], [-3.774, 3.82, -5.382], [-1.263, 1.234, -5.354], [-1.26, 3.744, -5.285], [-1.268, 6.337, -5.272], [1.258, 2.525, -4.477], [1.266, 5.026, -4.474], [-3.777, 2.552, -4.438], [-1.256, 2.5, -4.437], [-1.262, 5.036, -4.419], [0.0, 5.036, -3.561], [-2.518, 2.518, -3.561], [-2.518, 5.036, -3.561], [0.0, 0.0, -3.561], [0.0, 2.518, -3.561], [0.0, 6.294, -2.67], [-2.518, 3.777, -2.67], [-2.518, 6.294, -2.67], [0.0, 1.259, -2.67], [0.0, 3.777, -2.67], [1.259, 3.777, -1.78], [-1.259, 1.259, -1.78], [-1.259, 3.777, -1.78], [-1.259, 6.294, -1.78], [-3.777, 3.777, -1.78], [1.259, 5.036, -0.89], [-1.259, 2.518, -0.89], [-1.259, 5.036, -0.89], [-3.777, 2.518, -0.89], [1.259, 2.518, -0.89], [-2.518, 5.036, 0.0], [0.0, 0.0, 0.0], [0.0, 2.518, 0.0], [0.0, 5.036, 0.0], [-2.518, 2.518, 0.0], [-2.518, 6.294, 0.89], [0.0, 1.259, 0.89], [0.0, 3.777, 0.89], [-2.518, 1.259, 0.89], [-2.518, 3.777, 0.89], [-1.259, 3.777, 1.78], [-1.259, 6.294, 1.78], [-3.777, 3.777, 1.78], [1.259, 3.777, 1.78], [-1.259, 1.259, 1.78], [-1.259, 5.036, 2.67], [-3.777, 2.518, 2.67], [1.259, 2.518, 2.67], [1.259, 5.036, 2.67], [-1.259, 2.518, 2.67], [0.0, 2.518, 3.561], [0.0, 5.036, 3.561], [-2.518, 2.518, 3.561], [-2.518, 5.036, 3.561], [0.0, 0.0, 3.561], [0.001, 1.264, 4.419], [-0.017, 6.292, 4.442], [-2.505, 3.779, 4.441], [-2.533, 6.282, 4.474], [0.001, 3.785, 4.478], [-3.744, 3.773, 5.271], [-1.285, 1.267, 5.287], [-1.292, 6.292, 5.362], [1.24, 3.773, 5.394], [-1.231, 3.78, 5.392], [-3.775, 2.552, 6.16], [1.245, 5.105, 6.217], [-3.776, 4.955, 6.23], [-1.253, 2.483, 6.239], [-1.28, 5.05, 6.332], [0.015, 0.401, 6.959], [-2.527, 2.51, 7.046], [0.015, 2.005, 7.049], [0.035, 5.205, 7.189], [-2.601, 4.976, 7.205], [-2.528, 1.432, 7.89], [-2.574, 3.651, 7.926], [0.201, 4.352, 8.2], [-2.396, 7.465, 8.298], [0.193, 2.205, 8.438], [1.624, 3.56, 8.701], [-3.989, 3.543, 9.337], [-3.044, 5.188, 10.853], [-4.031, 2.544, 11.375], [-2.656, 3.765, 12.828], [1.856, 4.227, 12.734], [-0.357, 3.37, 13.034], [-2.062, 1.088, 12.916], [-0.822, 4.97, 14.717], [-4.059, 2.289, 14.451], [-3.293, 5.044, 14.887], [-0.552, 1.626, 14.654], [-0.176, 3.566, 16.724], [2.027, 4.524, 16.392], [-2.65, 3.727, 16.758], [-2.08, 1.371, 16.458], [-0.882, 4.99, 18.53], [-4.076, 2.3, 18.192], [-3.323, 5.08, 18.77], [-0.558, 1.7, 18.475]]}, "structure_relaxed_in_r2scan": {"lattice_angstrom": [[2.518, 5.035, 0.0], [-5.035, 2.518, 0.0], [-1.778, -0.048, 31.995]], "species": ["Pt", "Si", "Si", "Pt", "Pt", "Si", "O", "O", "O", "O", "O", "C", "C", "C", "C", "C", "C", "C", "C", "C", "C", "C", "C", "C", "C", "C", "C", "C", "C", "C", "C", "C", "C", "C", "C", "C", "C", "C", "C", "C", "C", "C", "C", "C", "C", "C", "C", "C", "C", "C", "C", "C", "C", "C", "C", "C", "C", "C", "C", "C", "C", "C", "C", "C", "C", "C", "C", "C", "C", "C", "C", "C", "C", "C", "C", "C", "C", "C", "C", "C", "C", "C", "C", "C", "C", "C", "C", "C", "C", "C", "C", "C", "C", "C", "C", "C", "O", "O", "O", "O", "O", "Si", "Si", "Pt", "Pt", "Si", "Si", "Pt", "Pt", "Si", "Pt", "Pt", "Si", "Pt", "Si", "Si", "Pt", "Si", "Pt", "Pt", "Si"], "cartesian_positions_angstrom": [[-0.468, 1.342, -11.778], [-0.944, 3.689, -11.462], [-3.871, 2.132, -11.708], [1.424, 3.595, -11.396], [-2.33, 2.49, -10.091], [1.691, 3.455, -9.113], [-2.064, 5.095, -8.505], [0.635, 2.529, -8.255], [1.772, 4.906, -8.234], [-3.63, 2.549, -7.866], [-1.447, 2.477, -7.854], [-0.159, 2.53, -7.198], [-4.906, 2.495, -7.188], [-1.941, 5.045, -7.095], [-2.536, 2.516, -7.016], [-0.423, 5.044, -6.903], [-0.018, 1.26, -6.307], [-2.434, 6.294, -6.266], [-0.047, 3.781, -6.246], [-2.463, 3.793, -6.222], [-0.033, 6.279, -6.172], [1.269, 3.763, -5.41], [-3.776, 3.812, -5.389], [-1.258, 1.23, -5.356], [-1.26, 3.743, -5.284], [-1.263, 6.332, -5.277], [1.257, 2.522, -4.481], [1.268, 5.021, -4.477], [-3.779, 2.545, -4.44], [-1.257, 2.497, -4.436], [-1.262, 5.037, -4.421], [0.0, 5.036, -3.561], [-2.518, 2.518, -3.561], [-2.518, 5.036, -3.561], [0.0, 0.0, -3.561], [0.0, 2.518, -3.561], [0.0, 6.294, -2.67], [-2.518, 3.777, -2.67], [-2.518, 6.294, -2.67], [0.0, 1.259, -2.67], [0.0, 3.777, -2.67], [1.259, 3.777, -1.78], [-1.259, 1.259, -1.78], [-1.259, 3.777, -1.78], [-1.259, 6.294, -1.78], [-3.777, 3.777, -1.78], [1.259, 5.036, -0.89], [-1.259, 2.518, -0.89], [-1.259, 5.036, -0.89], [-3.777, 2.518, -0.89], [1.259, 2.518, -0.89], [-2.518, 5.036, 0.0], [0.0, 0.0, 0.0], [0.0, 2.518, 0.0], [0.0, 5.036, 0.0], [-2.518, 2.518, 0.0], [-2.518, 6.294, 0.89], [0.0, 1.259, 0.89], [0.0, 3.777, 0.89], [-2.518, 1.259, 0.89], [-2.518, 3.777, 0.89], [-1.259, 3.777, 1.78], [-1.259, 6.294, 1.78], [-3.777, 3.777, 1.78], [1.259, 3.777, 1.78], [-1.259, 1.259, 1.78], [-1.259, 5.036, 2.67], [-3.777, 2.518, 2.67], [1.259, 2.518, 2.67], [1.259, 5.036, 2.67], [-1.259, 2.518, 2.67], [0.0, 2.518, 3.561], [0.0, 5.036, 3.561], [-2.518, 2.518, 3.561], [-2.518, 5.036, 3.561], [0.0, 0.0, 3.561], [0.001, 1.263, 4.418], [-0.018, 6.29, 4.44], [-2.491, 3.779, 4.442], [-2.527, 6.285, 4.475], [0.004, 3.783, 4.48], [-3.741, 3.775, 5.268], [-1.286, 1.264, 5.285], [-1.283, 6.292, 5.369], [1.247, 3.771, 5.394], [-1.227, 3.786, 5.397], [-3.773, 2.558, 6.167], [1.257, 5.098, 6.222], [-3.783, 4.953, 6.238], [-1.245, 2.48, 6.232], [-1.275, 5.055, 6.344], [0.02, 0.394, 6.976], [-2.523, 2.523, 7.045], [0.004, 1.993, 7.06], [0.054, 5.214, 7.193], [-2.6, 4.953, 7.205], [-2.528, 1.436, 7.884], [-2.551, 3.646, 7.914], [0.236, 4.365, 8.203], [-2.39, 7.47, 8.303], [0.138, 2.2, 8.434], [1.654, 3.552, 8.748], [-4.139, 3.595, 9.484], [-3.067, 5.199, 10.867], [-4.227, 2.605, 11.488], [-2.783, 3.801, 12.894], [1.72, 4.153, 12.844], [-0.511, 3.408, 13.184], [-2.137, 1.103, 13.053], [-0.949, 5.015, 14.824], [-4.166, 2.295, 14.538], [-3.408, 5.074, 14.951], [-0.639, 1.646, 14.793], [-0.296, 3.615, 16.762], [1.913, 4.567, 16.46], [-2.741, 3.769, 16.839], [-2.155, 1.414, 16.625], [-0.964, 5.052, 18.571], [-4.198, 2.345, 18.273], [-3.394, 5.094, 18.827], [-0.643, 1.774, 18.579]]}}], "run_times": ["structure search with the learned potential PET-MAD (121 atoms): 998 s on 16 vCPUs (AMD EPYC).", "r²SCAN relaxation in our DFT code (121 atoms): 120 s on 16 vCPUs (AMD EPYC).", "r²SCAN single point in our DFT code (121 atoms): 213 s on 16 vCPUs (AMD EPYC)."]}